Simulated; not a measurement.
{"defect": "F in place of O", "place": "2.0 Å from the electrode's outer plane at interface 1", "stack": "amorphous HfO₂ between TiN(001) electrodes", "series": ["F in place of O, in a stack of amorphous HfO₂ between TiN(001) electrodes, by its depth", "Impurities in place of O at interface 1, in a stack of amorphous HfO₂ between TiN(001) electrodes, by the element", "F in place of O at the interface, for amorphous HfO₂ between electrodes, by the electrode"], "model": "The clean cell has 289 atoms and an area of 116 Å², with sides of 10.8 and 10.8 Å. It repeats the electrode and the oxide with no vacuum, so it's a shorted capacitor with two interfaces, whose outer planes of metal are 18.8 Å apart. The electrode is 5 atomic planes of rock-salt TiN(001). It has r²SCAN's lattice. The oxide has its exact formula, with no further oxygen for the electrode. So thin a glass lies partly in layers along the electrodes. The learned potential PET-MAD melted the oxide and cooled it over 19 ps to its bulk's density, with springs that kept the electrode whole and the layers from mixing. r²SCAN took the lowest of 3 such stacks, tried 14 local disturbances on it (none of the last round lowered it by over 0.06 eV), and relaxed its atoms and period. It is one model, and a real interface has many structures. A barrier comes from a straight line through the oxide's inner potentials, extended towards the metal, though in a glass they can bend. ", "method": "Plane-wave PAW DFT, with waves that fade out about a cutoff of 510 eV and end at 561, a shifted 2×2×1 k-mesh and 0.2 eV of Gaussian smearing, extrapolated to none. The meta-GGA r²SCAN relaxed all the atoms. The screened hybrid HSE06, the meta-GGA LAK and the GGA PBEsol are single points on its structures. Each functional's last run had a search for lower electronic states, and a free spin unless a note says otherwise. A hybrid gives the oxide the widest gap of these, and is the least suited to the metal. The learned potential PET-MAD relaxed 14 starts at this site. r²SCAN relaxed 1 of the resulting forms. Before r²SCAN's lowest form was chosen, another learned potential relaxed 64 distortions of the best so far, and r²SCAN relaxed 1 of the new forms that it gave. The lattice is the clean stack's. Every formation energy includes r²SCAN's step to a 4×4×1 mesh, which is +0.02 eV. The oxide's band edges are its bulk's in the same functional, lined up by the potential at its inner atoms. A glass's lie in the tails of its bands. The cell is neutral, so any charge on the defect comes from the electrodes, whose Fermi level sets it. Every value is for this cell's 8.6 × 10¹³ defects per cm², with no correction to a lone defect. Inside the oxide that density favours smaller charges, lowers a positive defect's levels and raises a negative one's. No value has vibrations or temperature.", "known_errors": "Against 10 measured barriers for electrons, in stacks with stoichiometric interfaces, HSE06 was 1.34 eV off on average (42% of their size), mostly too low. That failed our check, as it did no better between like cases than predicting no change. Against 8 measured barriers for electrons, in stacks with oxidised interfaces, HSE06 was 0.80 eV off on average (25% of their size), mostly too low. That failed our check, as it did no better between like cases than predicting no change. A defect's shift of the barrier had the measured sign in 9 of 9 cases in HSE06, as a median over sites, though 7 of those medians were under 0.1 eV. No formation energy or size of a shift was checked. Where this model's barriers differ from a real gate's, a defect inside the oxide can take another charge there, and its energy differs by about its charge times that. In r²SCAN, doubling the cell's area (at one k-point) lowered the formation energies of charged defects inside the oxide by 0.07 to 0.21 eV in HfO₂ (four cases, averaging 3.5% of their mean size) and by 0.4 to 0.5 eV in SiO₂ (three, 23%). It moved two in amorphous Al₂O₃ by −0.1 and +0.7 eV, the second of which had rebuilt the small cell's glass, and two at an interface by up to 0.06 eV. A harder search, from other random starts, agreed within 0.02 eV in 22 of 23 sampled cases, and lowered one O vacancy in a glass by 1.4 eV (23%). Both used only PET-MAD. Further starts from another learned potential lowered 5 of 50 cases by over 0.1 eV, by a median of 0.4 eV (19%) and up to 4.8, and the method says whether this case had those. No search annealed, so a lower form can still be missed, above all in a glass.", "conventions": "A formation energy exchanges atoms with F₂ molecules and O₂ molecules. Edges and peaks count from the Fermi level, and the near atoms' places from the defect, with z rising through the oxide from interface 1 to 2. The barrier runs from the Fermi level to the oxide's conduction edge. The bands' shift fades towards a far electrode because the two are shorted. The barrier's shift follows that of the bands back to the nearer interface, and a positive one raises the electrode's effective work function. A peak is one in the density of Kohn–Sham states on the oxide's atoms near the defect, between −5 and +2.8 eV, and isn't a charge transition level. An orbital of both spins that lay wholly on those atoms would count as two states.", "the_site_in_the_clean_stack_in_r²SCAN": [{"atom": "O150", "bonds_angstrom": ["Hf 2.00", "Hf 2.00", "Ti 2.06"], "bader_charge": -1.31}], "formation_energy_eV": {"HSE06": 0.57, "LAK": 0.59, "r²SCAN": 0.55, "PBEsol": 0.5}, "electron_barrier_of_the_clean_interface_eV": {"HSE06": 1.32, "LAK": 1.04, "r²SCAN": 1.04, "PBEsol": 0.93}, "shift_of_that_barrier_eV": {"HSE06": -0.15, "LAK": -0.15, "r²SCAN": -0.14, "PBEsol": -0.13}, "agreement_of_the_functionals": {"formation_energy": "the same sign in all, with a spread of 0.09 eV, or 16% of its mean size", "shift_of_the_barrier": "the same sign in all, with a spread of 0.02 eV, or 14% of its mean size"}, "relaxed_structure": {"r²SCAN": {"bonds_angstrom": {"F290": {"Hf281": 2.14, "Hf176": 2.14, "Ti117": 2.17}}, "largest_move_of_a_host_atom_angstrom": {"within 5 Å": 0.15, "beyond": 0.05}, "near_atoms_angstrom": {"F290": [0.0, 0.0, 0.0], "Hf281": [0.11, -1.98, 0.8], "Hf176": [-0.58, 2.05, 0.12], "Ti117": [-0.04, -0.05, -2.16], "O153": [-0.96, -0.96, 2.17], "O216": [2.11, -1.75, 0.07], "N112": [0.33, -2.07, -1.93], "N107": [-0.43, 2.06, -1.99], "N106": [2.03, 0.43, -2.03], "O257": [1.57, 2.44, 0.14], "N113": [-2.11, -0.41, -2.08], "O193": [-2.5, 1.69, -0.04], "O237": [-0.58, 2.08, 2.19], "O158": [1.77, 0.27, 2.5], "O289": [-1.72, -2.76, 0.11], "Hf221": [-0.43, 0.43, 3.37], "Ti116": [2.42, -1.59, -1.96]}}}, "other_minima_without_the_electronic_search": {"r²SCAN": [{"eV_higher": 0.18, "bonded_to": "two Hf and one Ti"}]}, "electrons": {"HSE06": {"oxide_edges_nearest_the_defect_in_the_clean_stack_eV": {"valence": -4.24, "conduction": 1.32}, "those_edges_as_the_layer_of_defects_shifts_them_eV": {"valence": -4.35, "conduction": 1.2}, "peaks_that_it_adds_in_that_gap": "none found", "bader_electrons_gained_by_the_electrode": 0.48, "bader_charges": {"F290": -0.82, "Hf281": 2.77, "Hf176": 2.66, "Ti117": 1.89}, "their_changes_from_the_clean_stack": {"Hf281": 0.02, "Hf176": -0.01, "Ti117": -0.07}, "spin_on_the_near_atoms_muB": 0.0, "shift_of_the_oxide's_bands_eV_by_distance_from_that_interface": {"4 Å": -0.11, "7 Å": -0.1, "10 Å": -0.08, "12 Å": -0.06, "14 Å": -0.03}}, "LAK": {"oxide_edges_nearest_the_defect_in_the_clean_stack_eV": {"valence": -3.55, "conduction": 1.04}, "those_edges_as_the_layer_of_defects_shifts_them_eV": {"valence": -3.67, "conduction": 0.92}, "peaks_that_it_adds_in_that_gap": "none found", "bader_electrons_gained_by_the_electrode": 0.48, "bader_charges": {"F290": -0.82, "Hf281": 2.77, "Hf176": 2.68, "Ti117": 1.91}, "their_changes_from_the_clean_stack": {"Hf281": 0.02, "Hf176": -0.01, "Ti117": -0.07}, "spin_on_the_near_atoms_muB": 0.0, "shift_of_the_oxide's_bands_eV_by_distance_from_that_interface": {"4 Å": -0.12, "7 Å": -0.1, "10 Å": -0.08, "12 Å": -0.06, "14 Å": -0.04}}, "r²SCAN": {"oxide_edges_nearest_the_defect_in_the_clean_stack_eV": {"valence": -3.4, "conduction": 1.04}, "those_edges_as_the_layer_of_defects_shifts_them_eV": {"valence": -3.51, "conduction": 0.93}, "peaks_that_it_adds_in_that_gap": "none found", "bader_electrons_gained_by_the_electrode": 0.46, "bader_charges": {"F290": -0.81, "Hf281": 2.72, "Hf176": 2.62, "Ti117": 1.85}, "their_changes_from_the_clean_stack": {"Hf281": 0.02, "Hf176": -0.01, "Ti117": -0.06}, "spin_on_the_near_atoms_muB": 0.0, "shift_of_the_oxide's_bands_eV_by_distance_from_that_interface": {"4 Å": -0.11, "7 Å": -0.1, "10 Å": -0.08, "12 Å": -0.06, "14 Å": -0.04}}, "PBEsol": {"oxide_edges_nearest_the_defect_in_the_clean_stack_eV": {"valence": -2.97, "conduction": 0.93}, "those_edges_as_the_layer_of_defects_shifts_them_eV": {"valence": -3.07, "conduction": 0.82}, "peaks_that_it_adds_in_that_gap": "none found", "bader_electrons_gained_by_the_electrode": 0.43, "bader_charges": {"F290": -0.78, "Hf281": 2.61, "Hf176": 2.5, "Ti117": 1.75}, "their_changes_from_the_clean_stack": {"Hf281": 0.02, "Hf176": -0.01, "Ti117": -0.06}, "spin_on_the_near_atoms_muB": 0.0, "shift_of_the_oxide's_bands_eV_by_distance_from_that_interface": {"4 Å": -0.1, "7 Å": -0.09, "10 Å": -0.07, "12 Å": -0.05, "14 Å": -0.03}}}, "run_times": ["search of the defect's forms with the learned potential PET-MAD (289 atoms): 131 s on 16 vCPUs (Intel Xeon).", "relaxation with r²SCAN, 3 runs (289 atoms): 139 to 708 s each on 16 vCPUs (AMD EPYC).", "single point with r²SCAN, 4 runs (289 atoms): 343 to 1,445 s each on 32 vCPUs (AMD EPYC, Intel Xeon).", "relaxations with a learned potential, and not DFT (289 atoms): 14 s on one shared H100.", "single point with HSE06, 2 runs (289 atoms): 304 to 379 s each on one H200.", "single point with LAK, 2 runs (289 atoms): 721 to 1,390 s each on 32 vCPUs (AMD EPYC).", "single point with PBEsol, 2 runs (289 atoms): 436 to 1,832 s each on 32 vCPUs (AMD EPYC, Intel Xeon)."]}